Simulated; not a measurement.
{"property": "binding energies and charge levels of a defect pair", "host": "monoclinic HfO₂", "formula": "HfO2", "space_group": "P2_1/c", "defect": "La on a site of Hf next to Nb on a site of Hf", "symbol": "La_Hf–Nb_Hf", "method": "The defects' values and the gaps are calculated by DFT, and not measured. The main ones are the hybrid HSE06's, with PBE0's and r²SCAN's beside them where those were obtained. The program is the DFT code, a plane-wave PAW code, at 420 eV, with one mean-value k-point in each supercell. In every functional the cell is held at r²SCAN's lattice, and the host's sites and the distances between them are r²SCAN's. At each charge r²SCAN relaxed many starts in the small cell (sites, bonds made or broken, spins and random moves), and the best of those in the main cell. HSE06 then relaxed the best few at the charges that might be stable, with further starts where a carrier might settle on one atom. PBE0, whose gap is wider, relaxed HSE06's lowest states again. Charged cells have Kumagai and Oba's correction (Phys. Rev. B 89, 195205), by our own code, with the static permittivity. Band edges are the perfect crystal's in the same functional, a hybrid's from a coarse mesh plus r²SCAN's change to a fine one, and they aren't shifted to the measured gap. As a check of the size, r²SCAN's lowest structures were relaxed again in the large cell. There is no spin–orbit coupling, dispersion term or vibrational energy. Each run's spin is collinear and fixed. Open shells with no net spin were tried only on dangling bonds in a covalent crystal, or where some moments had turned over by themselves. Holes on separate anions were mostly tried only with parallel spins, so their net spin is undecided.", "known_error": "Against 60 measured levels of pairs, most of them in Si and none a deep one in an oxide, this method's HSE06 missed by 0.09 eV on average and by at most 0.42, so close levels or spins may be in the wrong order, and 14 of the 60 came out metastable or at or beyond a band's edge. Against 18 measured binding energies HSE06 missed by 0.21 eV on average and by at most 0.74, nearly always binding too strongly. Other functionals' values weren't checked against measurements. Levels in wide-gap oxides and nitrides are probably less sure, since they move with the share of exact exchange. The large cell moved about 95% of r²SCAN's levels and bindings by 0.09 eV or less, though it tends to move a layered host's further. Searching 61 defects again, with three times the random moves, found a lower state in HSE06 for 5 of them, by 0.2 to 0.5 eV, and at 7 of 183 stable charges.", "definitions": "The two parts are nearest neighbours of their kinds of site, and an interstitial lies beside its partner or on an atom beside it. A binding energy is the separate parts' energy less the pair's, so it's positive where they attract. At a fixed charge the parts share it in the cheapest way that their counted states allow, which may leave a hole (h⁺) or an electron (e⁻) to the crystal. At a given Fermi level each has its own stable charge, and electrons come and go at that level. A neutral defect is the lowest of its neutral state and its charged ones with their carriers given to the crystal, at the band's edge or self-trapped. Each charge has the lowest sites, shape and spin that were found for it, so a level may join states on unlike sites. Levels are thermodynamic. Stable charges, structures and unlabelled values are HSE06's. A level at or just beyond an edge is of a localised state, and may lie inside the real gap, above all where HSE06's is too narrow. Another functional's values are for the same charges, from its own valence band, and may lie outside its own gap. They're left out where no such state was obtained in it, or its lowest isn't counted. A state isn't counted if a carrier has over 30% of its weight spread on the far half of the atoms, so shallow, hydrogen-like levels are missing, and such a donor or acceptor shows as charged across the gap. Nor is one in which the host breaks down at an extreme charge, by joining its anions with more holes than the parts bring or by further atoms leaving their sites, though most that have a milder charge's shape do count, as do most pairs with v_O at +2. Such states weren't searched in full. A state's energy is its cell's less the perfect cell's, with its electrons exchanged at the valence band's top and no reservoir for its atoms. Its nearest atoms are in Å from its middle. An atom's moment is the spin in its share of the cell, which can be a neighbour's dangling bond's. A small v is a vacancy.", "notes_with_values_in_HSE06_unless_they_name_another_method": ["Some of these results are doubtful; see the notes after them."], "band_gap_eV": {"HSE06": 5.69, "PBE0": 6.45, "r2SCAN": 4.59}, "binding_energies": {"at_fixed_charge": [{"reaction": "La_Hf(+1) + Nb_Hf(+1) → La_Hf–Nb_Hf(+2)", "doubt": "Undecided, since in HSE06 it would move by -0.5 eV with the rearranged states that aren't counted.", "binding_eV": {"HSE06": 0.12, "PBE0": 0.12}}, {"reaction": "La_Hf(0) + Nb_Hf(+1) → La_Hf–Nb_Hf(+1)", "binding_eV": {"HSE06": 0.24, "PBE0": 0.24, "r2SCAN": 0.22, "r2SCAN_in_the_large_cell": 0.24}}, {"reaction": "La_Hf(-1) + Nb_Hf(+1) → La_Hf–Nb_Hf(0)", "binding_eV": {"HSE06": 0.38, "PBE0": 0.39, "r2SCAN": 0.36, "r2SCAN_in_the_large_cell": 0.38}}, {"reaction": "La_Hf(-1) + Nb_Hf(0) → La_Hf–Nb_Hf(-1)", "binding_eV": {"HSE06": 0.13, "PBE0": 0.13, "r2SCAN": 0.15, "r2SCAN_in_the_large_cell": 0.15}}, {"reaction": "La_Hf(-1) + Nb_Hf(-1) → La_Hf–Nb_Hf(-2)", "binding_eV": {"HSE06": -0.11, "PBE0": -0.12, "r2SCAN": -0.09, "r2SCAN_in_the_large_cell": -0.09}}], "by_fermi_level_in_HSE06": [{"fermi_level": "the host's own trapped hole's", "reaction": "La_Hf(+2) + Nb_Hf(+1) + e⁻ → La_Hf–Nb_Hf(+2)", "doubt": "Undecided, since in HSE06 it would move by -0.5 eV with the rearranged states that aren't counted.", "binding_eV": {"HSE06": 0.01}}, {"fermi_level": "mid-gap", "reaction": "La_Hf(-1) + Nb_Hf(+1) → La_Hf–Nb_Hf(0)", "binding_eV": {"HSE06": 0.38}}, {"fermi_level": "the conduction band's bottom", "reaction": "La_Hf(-1) + Nb_Hf(-1) → La_Hf–Nb_Hf(-2)", "binding_eV": {"HSE06": -0.11}}], "between_neutral_defects_in_HSE06": {"binding_eV": {"HSE06": 3.4}, "with_their_carriers_in_the_crystal": []}, "further_apart_in_r2SCAN": {"charge": 0, "about": "Some pairings beyond nearest neighbours, on the nearest pair's kinds of site, each relaxed once at its spin, with no search. A negative energy means that it's bound more strongly.", "pairings": [{"sites_apart_Å": 4.54, "energy_above_the_nearest_pair_eV": {"r2SCAN": 0.25}}]}}, "stable_charges_in_HSE06": [2, 1, 0, -1, -2], "charge_transition_levels": [{"transition": "(+2/+1)", "above_valence_band_eV": {"HSE06": 0.22, "PBE0": 0.6}, "below_conduction_band_in_HSE06_eV": 5.47}, {"transition": "(+1/0)", "above_valence_band_eV": {"HSE06": 0.6, "PBE0": 0.98, "r2SCAN": 0.01, "r2SCAN_in_the_large_cell": 0.04}, "below_conduction_band_in_HSE06_eV": 5.09}, {"transition": "(0/-1)", "above_valence_band_eV": {"HSE06": 4.0, "PBE0": 4.38, "r2SCAN": 3.37, "r2SCAN_in_the_large_cell": 3.38}, "below_conduction_band_in_HSE06_eV": 1.69}, {"transition": "(-1/-2)", "above_valence_band_eV": {"HSE06": 4.76, "PBE0": 5.15, "r2SCAN": 3.99, "r2SCAN_in_the_large_cell": 4.0}, "below_conduction_band_in_HSE06_eV": 0.92}], "parts_alone": {"La_Hf": {"stable_charges_in_HSE06": [2, 1, 0, -1], "charge_transition_levels": [{"transition": "(+2/+1)", "above_valence_band_eV": {"HSE06": 0.21, "PBE0": 0.59}, "below_conduction_band_in_HSE06_eV": 5.48}, {"transition": "(+1/0)", "above_valence_band_eV": {"HSE06": 0.35, "PBE0": 0.73}, "below_conduction_band_in_HSE06_eV": 5.34}, {"transition": "(0/-1)", "above_valence_band_eV": {"HSE06": 0.74, "PBE0": 1.12, "r2SCAN": 0.15, "r2SCAN_in_the_large_cell": 0.17}, "below_conduction_band_in_HSE06_eV": 4.95}]}, "Nb_Hf": {"stable_charges_in_HSE06": [1, 0, -1], "charge_transition_levels": [{"transition": "(+1/0)", "above_valence_band_eV": {"HSE06": 3.75, "PBE0": 4.13, "r2SCAN": 3.15, "r2SCAN_in_the_large_cell": 3.15}, "below_conduction_band_in_HSE06_eV": 1.94}, {"transition": "(0/-1)", "above_valence_band_eV": {"HSE06": 4.51, "PBE0": 4.9, "r2SCAN": 3.76, "r2SCAN_in_the_large_cell": 3.76}, "below_conduction_band_in_HSE06_eV": 1.17}]}}, "states": [{"method": "HSE06", "charge": 2, "stable_for_fermi_levels_eV": [0.0, 0.22], "net_spin_μB": 2, "structure": "One La lies on a 7-fold site of Hf, with 7 O at 2.31 to 2.43 Å. One Nb lies on a 7-fold site of Hf, with 7 O at 1.87 to 2.26 Å. Those two atoms are 3.98 Å apart. Its largest moments, in μB, are 0.80 on O, 0.47 on O and 0.46 on O.", "energy_eV": {"HSE06": 20637.99}, "of_which_Kumagai_Oba_correction_eV": 0.168, "nearest_atoms": ["La -1.40 -1.41 0.18", "Nb 1.40 1.41 -0.18", "O -0.17 0.44 -0.48", "O 0.26 2.83 0.49", "O 2.02 -0.01 1.17", "O 2.92 2.43 -1.12", "O 0.71 2.01 -2.06", "O 2.50 2.41 1.44", "O 2.44 -0.19 -1.39", "O 0.70 -2.34 0.63", "O -0.71 -0.60 2.28", "O -2.41 -2.89 -1.36", "O -2.70 -2.94 1.48", "O -2.61 -0.14 -1.48", "O -3.13 -0.11 1.28", "O -4.65 -3.09 -2.07", "O 2.56 -2.72 1.50"], "next_state_found": {"method": "HSE06", "higher_by_eV": {"HSE06": 0.16}, "net_spin_μB": 2, "structure": "One La lies on a 7-fold site of Hf, with 7 O at 2.28 to 2.47 Å. One Nb lies on a 7-fold site of Hf, with 7 O at 1.87 to 2.25 Å. Those two atoms are 3.96 Å apart. Its largest moments, in μB, are 0.64 on O, 0.48 on O, 0.46 on O and 0.28 on O."}}, {"method": "HSE06", "charge": 1, "stable_for_fermi_levels_eV": [0.22, 0.6], "net_spin_μB": 1, "structure": "One La lies on a 7-fold site of Hf, with 7 O at 2.30 to 2.42 Å. One Nb lies on a 7-fold site of Hf, with 7 O at 1.86 to 2.26 Å. Those two atoms are 3.96 Å apart. Its largest moments, in μB, are 0.47 on O and 0.47 on O.", "energy_eV": {"HSE06": 20638.21}, "of_which_Kumagai_Oba_correction_eV": 0.017, "nearest_atoms": ["La -1.39 -1.39 0.20", "Nb 1.39 1.39 -0.20", "O -0.18 0.43 -0.49", "O 0.27 2.82 0.47", "O 2.92 2.42 -1.13", "O 2.02 -0.02 1.17", "O 0.71 1.98 -2.08", "O 2.50 2.39 1.43", "O 2.44 -0.20 -1.40", "O -2.29 -2.89 -1.31", "O 0.70 -2.36 0.63", "O -0.70 -0.61 2.30", "O -2.70 -2.94 1.49", "O -2.64 -0.17 -1.48", "O -3.13 -0.11 1.29", "O 2.57 -2.73 1.50"], "next_state_found": {"method": "HSE06", "higher_by_eV": {"HSE06": 0.06}, "net_spin_μB": 1, "structure": "One La lies on a 7-fold site of Hf, with 7 O at 2.22 to 2.46 Å. One Nb lies on a 7-fold site of Hf, with 7 O at 1.87 to 2.34 Å. Those two atoms are 3.37 Å apart. Its largest moments, in μB, are 0.58 on O and 0.37 on O."}}, {"method": "HSE06", "charge": 0, "stable_for_fermi_levels_eV": [0.6, 4.0], "net_spin_μB": 0, "structure": "One La lies on a 7-fold site of Hf, with 7 O at 2.23 to 2.42 Å. One Nb lies on a 7-fold site of Hf, with 7 O at 1.86 to 2.24 Å. Those two atoms are 3.98 Å apart.", "energy_eV": {"HSE06": 20638.808}, "of_which_Kumagai_Oba_correction_eV": 0, "nearest_atoms": ["La -1.43 -1.37 0.20", "Nb 1.43 1.37 -0.20", "O -0.14 0.43 -0.49", "O 0.33 2.81 0.46", "O 2.96 2.40 -1.13", "O 2.07 -0.07 1.16", "O 0.75 1.96 -2.09", "O 2.54 2.35 1.42", "O 0.51 -2.39 0.59", "O 2.48 -0.22 -1.39", "O -2.26 -2.90 -1.32", "O -0.66 -0.60 2.31", "O -2.69 -2.96 1.50", "O -3.14 -0.08 1.32", "O -2.63 -0.15 -1.51"], "next_state_found": {"method": "HSE06", "higher_by_eV": {"HSE06": 0.04}, "net_spin_μB": 0, "structure": "One Nb lies on a 7-fold site of Hf, with 7 O at 1.87 to 2.23 Å. One La lies on a 7-fold site of Hf, with 7 O at 2.23 to 2.43 Å. Those two atoms are 3.50 Å apart."}}, {"method": "HSE06", "charge": -1, "stable_for_fermi_levels_eV": [4.0, 4.76], "net_spin_μB": 1, "structure": "One La lies on a 7-fold site of Hf, with 7 O at 2.25 to 2.44 Å. One Nb lies on a 7-fold site of Hf, with 7 O at 1.97 to 2.27 Å. Those two atoms are 3.34 Å apart. Its largest moments, in μB, are 0.74 on Nb.", "energy_eV": {"HSE06": 20642.809}, "of_which_Kumagai_Oba_correction_eV": 0.17, "nearest_atoms": ["La 1.23 -0.18 1.12", "Nb -1.23 0.18 -1.12", "O -0.77 0.77 0.70", "O 0.44 -0.94 -1.01", "O -0.01 1.67 -1.80", "O -1.83 -1.31 -2.53", "O -2.30 1.19 -2.72", "O 0.09 -1.99 1.84", "O -2.93 1.31 -0.13", "O -2.29 -1.41 0.09", "O 2.07 1.34 2.64", "O 2.94 -1.46 0.00", "O 2.50 1.41 -0.18", "O 2.49 -1.39 2.83"], "next_state_found": {"method": "HSE06", "higher_by_eV": {"HSE06": 0.05}, "net_spin_μB": 1, "structure": "One La lies on a 7-fold site of Hf, with 7 O at 2.25 to 2.43 Å. One Nb lies on a 7-fold site of Hf, with 7 O at 1.92 to 2.32 Å. Those two atoms are 3.87 Å apart. Its largest moments, in μB, are 0.75 on Nb."}}, {"method": "HSE06", "charge": -2, "stable_for_fermi_levels_eV": [4.76, 5.69], "net_spin_μB": 2, "structure": "One La lies on a 7-fold site of Hf, with 7 O at 2.23 to 2.46 Å. One Nb lies on a 7-fold site of Hf, with 7 O at 2.05 to 2.30 Å. Those two atoms are 3.35 Å apart. Its largest moments, in μB, are 1.43 on Nb.", "energy_eV": {"HSE06": 20647.572}, "of_which_Kumagai_Oba_correction_eV": 0.519, "nearest_atoms": ["La 1.25 -0.17 1.10", "Nb -1.25 0.17 -1.10", "O -0.69 0.86 0.74", "O 0.50 -0.97 -1.00", "O 0.05 1.73 -1.81", "O -1.82 -1.36 -2.58", "O -2.33 1.23 -2.74", "O 0.11 -1.97 1.86", "O -2.27 -1.44 0.11", "O -2.94 1.34 -0.08", "O 2.10 1.36 2.64", "O 2.55 1.43 -0.17", "O 3.01 -1.45 0.01", "O 2.52 -1.37 2.84"], "next_state_found": {"method": "HSE06", "higher_by_eV": {"HSE06": 0.09}, "net_spin_μB": 2, "structure": "One La lies on a 7-fold site of Hf, with 7 O at 2.23 to 2.44 Å. One Nb lies on a 7-fold site of Hf, with 7 O at 2.01 to 2.28 Å. Those two atoms are 4.00 Å apart. Its largest moments, in μB, are 1.44 on Nb."}}, {"method": "HSE06", "charge": -3, "stable_for_fermi_levels_eV": null, "net_spin_μB": 1, "structure": "One La lies on a 7-fold site of Hf, with 7 O at 2.23 to 2.49 Å. One Nb lies on a 7-fold site of Hf, with 7 O at 2.04 to 2.34 Å. Those two atoms are 3.36 Å apart. Its largest moments, in μB, are 0.87 on Nb.", "energy_eV": {"HSE06": 20653.559}, "of_which_Kumagai_Oba_correction_eV": 1.013}, {"method": "HSE06", "charge": -4, "stable_for_fermi_levels_eV": null, "net_spin_μB": 0, "structure": "One Nb lies 0.36 Å from a 7-fold site of Hf, with 7 O at 2.09 to 2.34 Å. One La lies on a 7-fold site of Hf, with 7 O at 2.23 to 2.52 Å. Those two atoms are 3.42 Å apart.", "energy_eV": {"HSE06": 20659.676}, "of_which_Kumagai_Oba_correction_eV": 1.65}, {"method": "HSE06", "charge": -5, "stable_for_fermi_levels_eV": null, "net_spin_μB": 1, "structure": "One Nb lies 0.60 Å from a 7-fold site of Hf, with 6 O at 2.11 to 2.56 Å and 1 Hf at 2.69 Å. One La lies on a 7-fold site of Hf, with 7 O at 2.25 to 2.46 Å. Those two atoms are 3.59 Å apart. Its largest moments, in μB, are 0.77 on Nb.", "energy_eV": {"HSE06": 20666.052}, "of_which_Kumagai_Oba_correction_eV": 2.55}], "search": {"charges_tried": [-6, -5, -4, -3, -2, -1, 0, 1, 2, 3], "r2SCAN_relaxations_in_the_small_cell": 538, "r2SCAN_relaxations_in_the_main_cell": 54, "HSE06_relaxations": 32}, "host_crystal": {"lattice": "relaxed in r²SCAN", "primitive_cell_Å": ["5.1140 0.0000 -0.0063", "0.0000 5.1815 0.0000", "-0.8642 0.0000 5.2243"], "atoms_Å": ["Hf 0.8923 0.2168 1.5230", "Hf 3.3574 4.9648 3.6950", "Hf 3.7896 2.8075 1.0828", "Hf 0.4602 2.3740 4.1351", "O -0.1845 3.8465 2.7241", "O 4.4343 1.3350 2.4938", "O 4.0022 1.2557 5.1060", "O 0.2476 3.9258 0.1120", "O 1.6318 0.8613 3.4243", "O 2.6180 4.3202 1.7937", "O 2.1859 3.4521 4.4058", "O 2.0639 1.7294 0.8121"], "static_permittivity_in_r2SCAN_xx_yy_zz": [19.8, 18.3, 15.0], "supercells": {"small": {"atoms": 96, "nearest_image_Å": 10.6}, "main": {"atoms": 144, "nearest_image_Å": 12.4, "matrix": [[-1, 2, -1], [1, 2, 1], [2, -1, -1]], "k_point": [0.23, -0.23, -0.208]}, "large": {"atoms": 288, "nearest_image_Å": 15.9}}}, "notes_on_the_results": {"notes_with_values_in_HSE06_unless_they_name_another_method": ["La_Hf(+1) has a state in which atoms of the host have joined or left their sites to take the further holes, which isn't counted. It would lie under the less positive charges for a Fermi level below 0.79 eV. The state that is given lies 0.49 eV above it.", "La_Hf(+2) has a state in which atoms of the host have joined or left their sites to take the further holes, which isn't counted. It would lie under the less positive charges for a Fermi level below 0.55 eV. The state that is given lies 0.54 eV above it.", "In HSE06 the host traps a hole by itself, 0.10 eV from the band's edge, so a further one that a defect holds no more than 0.05 eV deeper isn't counted."]}, "run_times": ["search of many r²SCAN relaxations, four at a time, in the small cell, 13 runs (96 atoms): 1,653 to 4,640 s each on 16 vCPUs (AMD EPYC).", "r²SCAN relaxation, in the main cell, 56 runs: 79 to 478 s each on 8 vCPUs (AMD EPYC, Intel Xeon).", "HSE06 band edges, in the primitive cell (12 atoms): 17 s on 32 vCPUs (AMD EPYC).", "r²SCAN band edges, in the primitive cell, 2 runs (12 atoms): 8 to 42 s each on 32 vCPUs (AMD EPYC).", "HSE06 relaxation, in the main cell, 33 runs: 7 to 57 s each on one H100.", "r²SCAN relaxation, in the large cell: 94 s on 32 vCPUs (AMD EPYC).", "r²SCAN relaxation, in the large cell, 4 runs: 7 to 14 s each on one H100.", "PBE0 relaxation, in the main cell, 6 runs: 7 to 13 s each on one H100.", "PBE0 band edges, in the primitive cell (12 atoms): 15 s on 32 vCPUs (AMD EPYC)."]}